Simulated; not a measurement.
{"formula": "DyBi2O4I", "space_group": "P4/mmm", "property": "point defect", "of": {"defect": "Sn on Bi's site"}, "method": {"name": "HSE06 supercell at one k-point, with the atoms held where r²SCAN left them after a search in PBEsol, and corrected for its size", "program": "VASP 6.6.1, with our DFT code for the band gap and the permittivities, and pydefect 0.10.1 for the correction"}, "notes": ["Charges from +1 to −1 were calculated, in a supercell of 64 atoms whose images lie 11.1 Å apart. There, at one mean-value k-point, away from Γ, VASP relaxed eight defect structures with PBEsol, and then, with r²SCAN, the best at each charge that the defect held. A relaxation stops, often at its first step in the second functional, once it is predicted to gain under 4 meV more in the first or 8 meV in the second, and that gain is counted. One that runs out of steps may have up to 50 meV left. The size correction (after Kumagai and Oba) uses a static permittivity of 18 to 29 by axis.", "Only the nearest neighbours are listed, so longer bonds may be left out.", "The remaining notes are on the crystal's structure and ground state.", "Dy is calculated as trivalent, with its 4f electrons held in the core, so their moment and levels are left out. Its PAW file is pslibrary's, regenerated with an added f projector that was set by agreement with VASP.", "The gap in r²SCAN is typically 20 to 30% too narrow, by our tests.", "With spin–orbit coupling a gap in r²SCAN is usually too narrow, so it needn't be nearer the real one than the gap without.", "The ground state's values with spin–orbit coupling are our DFT code's without it, plus the changes that VASP finds in r²SCAN, since our DFT code can't add it with our PAW files that hold 4f electrons in the core."], "caution": "The crystal's structure or ground state is in some doubt; see the notes after the results.", "values": {"host_band_gap_eV": 2.17, "stable_charges": [1, 0, -1], "transition_levels": [{"charges": "+1/0", "above_valence_band_eV": 0.82, "below_conduction_band_eV": 1.35}, {"charges": "0/-1", "above_valence_band_eV": 1.17, "below_conduction_band_eV": 1.0}]}, "structure": {"cell": {"a": 3.907, "c": 9.677}, "sites": [["Dy", "1a", 0, 0, 0], ["Bi", "2h", 0.5, 0.5, 0.2543], ["O", "4i", 0, 0.5, 0.1414], ["I", "1b", 0, 0, 0.5]], "relaxed_in": "r²SCAN", "starting_structure": "a measured one from the Crystallography Open Database"}, "ground_state": {"method": "r²SCAN", "program": "our DFT code", "energy_above_hull_meV_per_atom": 0, "magnetic_order_without_4f_moments": "none"}, "notes_on_the_results": {"notes": ["VASP then ran HSE06 on three of the defect's structures and on the perfect cell, with the atoms held. Those are the states that were stable in r²SCAN or might become so, and the hybrid hasn't tested any other charge. The valence-band top is the perfect cell's highest level, moved by r²SCAN's step from its k-point to the true top, and the gap of 2.2 eV is HSE06's by our DFT code. These values leave out spin–orbit coupling, which narrows the ground state's gap by 0.36 eV. The 4f electrons of Dy are held in the core, so any band edge, level or trapping that they would bring is left out.", "As the Fermi level rises through the gap, the defect's charge goes from +1 to 0, then −1. (+1/0) lies 0.82 eV above the valence-band top and 1.35 eV below the conduction-band bottom. (0/−1) lies 1.17 eV above the valence-band top and 1.00 eV below the conduction-band bottom.", "Counting from the valence-band top, the study from r²SCAN's energies, in the same gap, has (+1/0) at 0.86 eV; (0/−1) at 1.25 eV.", "At a charge of −1, it has 4 O at 2.26 Å, where Bi had 4 O at 2.24 Å. At a charge of 0, with one unpaired electron and 46% of the atoms' spin on one Sn, it has 4 O at 2.14 Å, where Bi had 4 O at 2.24 Å. At a charge of +1, it has 4 O at 2.05 Å, where Bi had 4 O at 2.24 Å, and lies 0.3 Å off the site.", "The remaining notes are on the crystal's structure and ground state.", "The ground state's band edges weren't searched for again with spin–orbit coupling, so its gap with that may be too wide."], "on_the_method": {"known_error": "Twenty donors' levels were 0.13 eV from measured ones on average, but the eight deeper than 0.1 eV were 0.3 off and the worst 1.2."}}, "run_times": {"this_property": ["Our DFT code, r²SCAN single point, 2 runs (8 atoms): 6 s (64 k-points) and 8 s (256 k-points) on 4 vCPUs (AMD EPYC).", "Our DFT code, HSE06 single point with band energies (8 atoms, 64 k-points, bands at 1 k-point): 21 s on 16 vCPUs (AMD EPYC).", "Our DFT code, r²SCAN single point with band energies (8 atoms, 128 k-points, bands at 4 k-points): 7 s on 4 vCPUs (AMD EPYC).", "Our DFT code, r²SCAN DFPT Γ-point phonons, permittivity and Born charges with their ground state (8 atoms, 100 k-points, 400-point k-mesh for the field's response in a reduced basis, 864-point k-mesh for the sum of the electric susceptibility): 1.9 min on 16 vCPUs (AMD EPYC).", "pydefect, finite-size charge corrections, 9 runs: 2 to 3 s each on 4 vCPUs (AMD EPYC), summing to 21 s.", "Its runs, timed or not, include those on the perfect crystal, and the semilocal search for the defect's structures."]}}